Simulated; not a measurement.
{"formula": "TiGaAl", "space_group": "I4_1/amd", "property": "orbital make-up of the electronic states", "method": {"name": "r²SCAN, with Löwdin's projections of the states", "program": "our DFT code", "known_error": "In our tests on 61 crystals, our DFT code and VASP agreed within 0.05 eV on a centre and 1 point on a share nine times in ten, but another choice of orbitals often changes a share by 10 to 60% of itself, and typically moves a centre by 0.1 eV, or by 0.3 for an early metal's d and 0.7 for a metal's p."}, "notes": ["Our DFT code projects the states on free atoms' orbitals, made orthogonal by Löwdin's method, and our own script averages over energy, so counts and shares are approximate.", "A shell's centre is the mean energy of the middle 80% of its filled states, over all its element's atoms, and its marks are the means around their 10% and 90% points. Its count includes its share of the bonds, so a formally empty shell has one too.", "Energies are from the Fermi level, and states are counted down to −17 eV. A shell may have gaps between its marks, so its centre is a mean and needn't be a level. Weight in a distant band can pull a mark far out, and the centre too.", "Densities of states are of both spins, and are converged to about 5%, except beside narrow peaks and in dips. Those at the Fermi level are averaged over about 0.1 eV, so beside a steep edge they take in its tail.", "The rest of the states lies in shells that aren't named, such as most elements' outer s, or in no orbital, as between the atoms. Most metals' empty p shells aren't projected on, so their neighbours' counts and shares take in part of that weight."], "structure": {"origin_choice": 2, "cell": {"a": 3.919, "c": 24.063}, "sites": [["Ti", "8e", 0, 0.25, 0.2969], ["Ga", "8e", 0, 0.25, 0.7893], ["Al", "8e", 0, 0.25, 0.1251]], "relaxed_in": "r²SCAN", "starting_structure": "a calculated one from the Open Quantum Materials Database"}, "values": {"filled_shells": {"Ti 3d": {"electrons_per_atom": 3.1, "centre_eV": -1.86, "lower_mark_eV": -4.9, "upper_mark_eV": -0.4}, "Ga 4s": {"electrons_per_atom": 1.0, "centre_eV": -7.13, "lower_mark_eV": -10.0, "upper_mark_eV": -3.1}, "Ga 4p": {"electrons_per_atom": 2.3, "centre_eV": -3.71, "lower_mark_eV": -8.0, "upper_mark_eV": -1.2}, "Al 3p": {"electrons_per_atom": 2.1, "centre_eV": -4.23, "lower_mark_eV": -8.8, "upper_mark_eV": -1.2}}, "states_at_the_fermi_level_per_eV_per_atom": 0.29, "mean_states_per_eV_per_atom_in_ranges_from_the_fermi_level": {"−1.5 to 0 eV": 0.48, "−0.3 to 0 eV": 0.31, "0 to 0.3 eV": 0.34, "0 to 1.5 eV": 0.7}, "shares_at_the_fermi_level_percent": {"Ti 3d": 74, "Al 3p": 10, "Ga 4p": 9, "Ga 4s": 1, "the rest": 7}, "states_at_the_fermi_level_per_eV_per_atom_of_its_element": {"Ti 3d": 0.65, "Ga 4s": 0.006, "Ga 4p": 0.077, "Al 3p": 0.087}}, "ground_state": {"method": "r²SCAN", "program": "our DFT code", "energy_above_hull_meV_per_atom": 1, "magnetic_order": "none"}, "notes_on_the_results": {"notes": ["Within 1.5 eV of the Fermi level the density of states, per eV and atom and averaged over about 0.1 eV, is highest (1.19) at the upper end of that range. Within 1.5 eV of the Fermi level it is lowest (0.29) at −0.05 eV."]}, "run_times": {"this_property": ["Our DFT code, r²SCAN single point with density of states (12 atoms, 9×9×9 k-mesh, 17×17×17 k-mesh for the density of states): 34 s on 16 vCPUs (AMD EPYC)."]}}